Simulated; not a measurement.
{"formula": "Rb3Ce2PuS6", "space_group": "C2/m", "property": "orbital make-up of the electronic states", "method": {"name": "r²SCAN+rVV10, with Löwdin's projections of the states", "program": "our DFT code", "known_error": "In our tests on 61 crystals, our DFT code and VASP agreed within 0.05 eV on a centre and 1 point on a share nine times in ten, but another choice of orbitals often changes a share by 10 to 60% of itself, and typically moves a centre by 0.1 eV, or by 0.3 for an early metal's d and 0.7 for a metal's p."}, "notes": ["Our DFT code projects the states on free atoms' orbitals, made orthogonal by Löwdin's method, and our own script averages over energy, so counts and shares are approximate.", "A shell's centre is the mean energy of the middle 80% of its filled states, over all its element's atoms, and its marks are the means around their 10% and 90% points. Its count includes its share of the bonds, so a formally empty shell has one too.", "Energies are from the valence-band top, and states are counted down to −12 eV, or −17 for Rb 4p, Ce 5d, Pu 6d and S 3p. A shell may have gaps between its marks, so its centre is a mean and needn't be a level. Weight in a distant band can pull a mark far out, and the centre too.", "In reality the 5f states of Pu are much changed by spin–orbit coupling and by correlation, which are left out, so their figures are only a rough guide.", "The shares of the highest filled and the lowest empty state are means over any states that are degenerate with them. Those within 0.3 eV can differ, since a flatter band nearby can outweigh that state.", "The rest of the states lies in shells that aren't named, such as most elements' outer s, or in no orbital, as between the atoms. Most metals' empty p shells aren't projected on, so their neighbours' counts and shares take in part of that weight.", "The d shells of Ce and Pu are wide enough to take in part of the neighbours' states, so their weight in the filled states can be too high.", "These states are calculated without spin–orbit coupling, which would split Ce 4f and Rb 4p.", "The remaining notes are on the crystal's structure and ground state.", "r²SCAN leaves the 4f electron of trivalent Ce at the Fermi level, which can make an insulator a metal. A partly filled 4f shell has several states in r²SCAN, and a calculation can end in one that is up to 0.1 eV per atom above the lowest.", "A partly filled 5f shell has several states in r²SCAN, and a calculation can end in one that is up to 0.1 eV per atom above the lowest, with another gap and another ranking of the magnetic orders.", "r²SCAN puts the filled 5f levels of plutonium too high and the empty ones too low, so the real gap may be much wider than r²SCAN's.", "r²SCAN+rVV10 can choose the wrong magnetic order, or give one to a crystal that really has none."], "caution": "The crystal's structure or ground state is in some doubt; see the notes after the results.", "structure": {"cell": {"a": 7.288, "b": 12.672, "c": 7.971, "beta": 107.81}, "sites": [["Rb", "2a", 0, 0, 0], ["Rb", "4g", 0, 0.3327, 0], ["Ce", "4h", 0, 0.1666, 0.5], ["Pu", "2d", 0, 0.5, 0.5], ["S", "4i", 0.2375, 0, 0.6981], ["S", "8j", 0.2298, 0.3353, 0.6977]], "relaxed_in": "r²SCAN+rVV10", "starting_structure": "a calculated one from the Alexandria database"}, "values": {"filled_shells": {"Rb 4p": {"electrons_per_atom": 6.0, "centre_eV": -11.88, "lower_mark_eV": -12.5, "upper_mark_eV": -11.6}, "Ce 5d": {"electrons_per_atom": 1.7, "centre_eV": null, "lower_mark_eV": null, "upper_mark_eV": -2.8}, "Ce 4f": {"electrons_per_atom": 1.2, "centre_eV": -0.32, "lower_mark_eV": -2.6, "upper_mark_eV": 0.0}, "Pu 6d": {"electrons_per_atom": 2.0, "centre_eV": null, "lower_mark_eV": null, "upper_mark_eV": -2.9}, "Pu 5f": {"electrons_per_atom": 5.3, "centre_eV": -1.16, "lower_mark_eV": -2.7, "upper_mark_eV": -0.7}, "S 3p": {"electrons_per_atom": 4.8, "centre_eV": -3.11, "lower_mark_eV": -4.0, "upper_mark_eV": -2.4}}, "shares_within_0.3_eV_of_the_valence_band_top_percent": {"Ce 4f": 98, "Pu 5f": 1}, "shares_within_0.3_eV_of_the_conduction_band_bottom_percent": {"Pu 5f": 84, "Ce 4f": 6, "S 3p": 5, "Ce 5d": 3, "the rest": 2}, "shares_of_the_highest_filled_state_percent": {"Ce 4f": 100}, "shares_of_the_lowest_empty_state_percent": {"Pu 5f": 86, "Ce 5d": 4, "Ce 4f": 4, "S 3p": 3, "the rest": 2}, "other_spins_edge_below_the_valence_band_top_eV": 2.13, "other_spins_edge_above_the_conduction_band_bottom_eV": 0.62, "top_and_bottom_have_opposite_spins": false}, "ground_state": {"method": "r²SCAN+rVV10", "program": "our DFT code", "energy_above_hull_meV_per_atom": 0, "magnetic_order": "ferromagnetic", "kind_of_order_is_decided_in_this_method": false}, "notes_on_the_results": {"notes": ["Part of Ce 5d lies far down, among the s bands, which pull its lower mark down to −12.7 eV, and can pull its centre too, which comes out at −4.38 eV, so neither is given as a value.", "Part of Pu 6d lies far down, among the s bands, which pull its lower mark down to −13.0 eV, and can pull its centre too, which comes out at −5.25 eV, so neither is given as a value.", "The highest energy at which Rb 4p holds most of the states is −11.38 eV, and the next band begins 6.75 eV above that.", "The remaining notes are on the crystal's structure and ground state.", "The ground state's moments on plutonium are the spins alone, without the orbital moments that spin–orbit coupling brings. The real moments on plutonium, and their order, may be quite different, or they may vanish.", "The magnetic order is undecided, since the lowest states are too close to rank with confidence."]}, "run_times": {"this_property": ["Our DFT code, r²SCAN+rVV10 single point with density of states (12 atoms, 100 k-points, 648-point k-mesh for the density of states, spin-polarised): 3.5 min on 16 vCPUs (AMD EPYC)."]}}